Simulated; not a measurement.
{"formula": "PdSnTe4", "space_group": "P2/m", "property": "relaxed structure and formation energy", "method": {"name": "r²SCAN+rVV10", "program": "dft", "known_error": "On layered crystals in our tests, it missed measured formation enthalpies by 0.08 eV per atom and volumes by 1.9% on average. Its competing phases and elements may have used any of our builds. Put on one zero, their energies agreed within 0.13 meV per atom in nine of ten, but about one magnetic run in fifty ended in another state."}, "notes": ["A learned potential took the relaxation's first steps, and DFT finished it. No distortion of lower symmetry was looked for, except any that an order of spins or orbitals brings, so the crystal may be unstable against one.", "The values with spin–orbit coupling rest on a further run, with no atom moved. All the others leave it out.", "The hull is built from a list of measured and predicted phases of these elements, in the same method. Most of those were relaxed by a learned potential and then loosely by DFT, which in a few left the potential's cell as it was.", "In our tests the cohesive energies of 22 transition metals missed by 0.4 eV per atom on average, and a compound carries its elements' errors in proportion.", "The states at the Fermi level are averaged over about 0.1 eV.", "A label such as Te1 counts that element's sites, in the structure's order.", "The formation energy is relative to fcc Pd (ferromagnetic in r²SCAN+rVV10, unlike the real metal; the moments lower that metal by about 10 meV per Pd atom), grey Sn and trigonal Te.", "Our list of phases has no other structure of this formula, so none was compared."], "structure": {"cell": {"a": 5.469, "b": 4.167, "c": 7.209, "beta": 89.47}, "sites": [["Pd", "1a", 0, 0, 0], ["Sn", "1f", 0, 0.5, 0.5], ["Te", "2m", 0.2979, 0, 0.6892], ["Te", "2n", 0.2654, 0.5, 0.1424]], "relaxed_in": "r²SCAN+rVV10", "before_relaxation": {"source": "a calculated one from the Alexandria database", "space_group": "P2/m", "cell": {"a": 5.405, "b": 4.236, "c": 7.363, "beta": 90.04}, "sites": [["Pd", "1a", 0, 0, 0], ["Sn", "1f", 0, 0.5, 0.5], ["Te", "2m", 0.2993, 0, 0.6968], ["Te", "2n", 0.2714, 0.5, 0.1429]]}}, "values": {"formation_energy_eV_per_atom": -0.249, "energy_above_hull_meV_per_atom": 23, "cohesive_energy_eV_per_atom": 3.24, "band_gap_eV": 0.0, "states_at_fermi_level_per_eV_per_atom": 0.42, "unenhanced_sommerfeld_coefficient_mJ_per_K2_per_mol_of_atoms": 1.0, "density_g_per_cm3": 7.44, "volume_Å3_per_atom": 27.38, "magnetic_order": "none", "formation_energy_with_spin_orbit_eV_per_atom": -0.246, "band_gap_with_spin_orbit_eV": 0.0, "states_at_fermi_level_with_spin_orbit_per_eV_per_atom": 0.44, "dimensions_of_bonding": 2, "is_polar": false, "nearest_neighbours_Å": {"Pd–Te": 2.74, "Sn–Te": 2.95}, "neighbours": {"Pd": "6 Te (4 at 2.74 and 2 at 2.76 Å) [PdTe₆ octahedron, angles 81 to 99°]", "Sn": "6 Te (2 at 2.95 and 4 at 2.98 Å) [SnTe₆ octahedron, angles 82 to 98°]", "Te1": "1 Pd at 2.76 Å and 2 Sn at 2.98 Å", "Te2": "2 Pd at 2.74 Å, 1 Sn at 2.95 Å and 1 Te at 3.27 Å"}, "lowest_mixture_of_other_formulas": [{"formula": "PdTe2", "space_group": "P-3m1", "share_of_atoms": 0.5, "formation_energy_eV_per_atom": -0.349, "structure_is_from": "the Materials Project"}, {"formula": "Sn3Te4", "space_group": "R-3m", "share_of_atoms": 0.389, "formation_energy_eV_per_atom": -0.252, "structure_is_from": "Alexandria"}, {"formula": "Te", "share_of_atoms": 0.111}], "energy_above_that_mixture_meV_per_atom": 23}, "notes_on_the_results": {"notes": ["Through its 6 Te, Pd shares edges with 2 Pd and 4 Sn. Through its 6 Te, Sn shares edges with 4 Pd and 2 Sn.", "The strongest bonds, judged by their lengths, form layers, and the shortest contact between those is Te–Te at 3.27 Å.", "No lower state came from starting with parallel or opposed spins."]}, "run_times": {"relaxation_and_ground_state": ["The learned potential PET-MAD, first guess at the structure, which DFT may not use (6 atoms): 10 s on 4 vCPUs (AMD EPYC).", "r²SCAN+rVV10 single point, 5 runs (6 atoms): from 10 s to 11 s (both of those: 200 k-points, light settings) on 4 vCPUs (AMD EPYC), summing to 52 s.", "r²SCAN+rVV10 single point, 8 runs (spin-polarised, light settings): from 6 s (6 atoms, 200 k-points) to 11 s (12 atoms, 120 k-points) on 16 vCPUs (AMD EPYC), summing to 67 s.", "r²SCAN+rVV10 relaxation, 2 runs (6 atoms): 18 s (224 k-points, 9 steps) and 19 s (540 k-points, 7 steps) on 16 vCPUs (AMD EPYC).", "r²SCAN+rVV10 single point with band energies (6 atoms, 280 k-points, bands at 388 k-points): 9 s on 16 vCPUs (AMD EPYC).", "r²SCAN+rVV10 single point with density of states (6 atoms, 120 k-points, 960-point k-mesh for the density of states): 11 s on 16 vCPUs (AMD EPYC).", "r²SCAN+rVV10+SOC single point with density of states (6 atoms, 120 k-points, 960-point k-mesh for the density of states): 26 s on 16 vCPUs (AMD EPYC).", "Together these used 44 vCPU-minutes."]}}